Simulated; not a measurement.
{"material": "A free film of hexagonal (P-3m1) La2O3 with (10-10) faces, 5 layers of cations thick, at its crystal's own lattice, bare", "series": ["A free film of hexagonal (P-3m1) La2O3 with (10-10) faces, at its crystal's own lattice, bare. What changes is the thickness."], "method": "Plane-wave PAW DFT in VASP 6.6.1, with static nuclei and a 600 eV cutoff, on a neutral periodic film of La10O15 with 14 Å of vacuum and a dipole correction. It was cut from the crystal's r²SCAN+rVV10 structure (indexed on a cell of 3.927, 3.927 and 6.079 Å at 90.0°, 90.0° and 120.0°), with a face of 3.927 × 6.079 Å at 90.0°. Energies are on a 3×1 k-mesh that is shifted off Γ. Levels are on a 4×2 one with Γ, which can miss a band's edge, and so are HSE06's energies, as differences from r²SCAN+rVV10's. One-shot HSE06 is HSE06's energy and levels on r²SCAN+rVV10's orbitals, without self-consistency. There is no vibrational energy, substrate or electrode. The learned potential PET-MAD, with an electrostatic term of ours, relaxed 172 arrangements of a face on 1 cut between the layers of cations, with the inside held, and then 27 whole films. With its steps, r²SCAN+rVV10 relaxed 3 structures, and this is the lowest that keeps the phase. The others ended +0.11 and +0.11 eV from it. No larger cell was searched, and no other phase unless the film fell into it. Every atom was free, with no symmetry. The other functionals' values are single points on that structure and on its crystal's. Quantum ESPRESSO's are from its version 7.5, on PseudoDojo's norm-conserving files at 90 Ry. By our own marks, a film keeps its phase if at most a twentieth of its middle layers' bonds break, as few are new, and as vectors they lie within 0.35 Å of the crystal's on average. A bond that moves by over 1.2 Å counts as broken.", "known_errors": ["r²SCAN+rVV10's bare surface energies, as means over Wulff shapes, against 17 measured on oxides, nearly all by calorimetry on powders: 28% off on average (our mark is 25%), and 7 are too large in size; the changes between them are 79% off (mark 50%), and 37 of 49 go the right way. This missed our marks. The measurements disagree too: monoclinic ZrO2 has 3.45 J/m² by its heat of solution (Radha et al., 2009), and 1.93 by that of adsorbing water (Drazin and Castro, 2015).", "r²SCAN+rVV10's shifts of the outer atoms, against 18 from diffraction on TiO2, Al2O3, MgO and ZnO: 64% off on average (our mark is 40%), and 12 are too large in size; 16 of 18 have the right sign. This missed our marks.", "The crystals' ionisation energies in HSE06, one-shot or self-consistent, against 9 from photoemission on oxides and GaN: 7% off on average (our mark is 10%), and 3 are too large in size; the changes between them are 71% off (mark 50%), and 24 of 27 go the right way. This missed our marks.", "A search with twice the effort, from another seed, found a lower form, by over 0.02 J/m², in 0 of 40 bare films that keep their phase. The largest gain was 0.00 J/m², or 0% of their mean surface energy.", "The records give the forms so found, but a film with no such start may have missed as much.", "In PBEsol, Quantum ESPRESSO's energies for each area differ from VASP's by 1.1% on average, in 82 of our bare films.", "On average over the 28 of our bare La2O3 films that had both, one-shot HSE06 differs from self-consistent HSE06 by 0.1% in the energy for each area, +0.13 eV (+2.4%) in the ionisation energy and +0.15 eV (+3.5%) in the gap."], "thickness_at_the_crystal's_density_nm": 1.7, "r²SCAN+rVV10_phase": "Of the 34 bonds that its middle has as cut, it has broken 0, and it has made 0 new. As vectors they lie 0.06 Å from the crystal's. The coordination there is 5.7. So it keeps its phase.", "energies": {"about": "The film's energy over that of its crystal, for the area of its two faces, so it's their mean.", "surface_energy_J_per_m2": {"r²SCAN+rVV10": 1.651, "r²SCAN": 1.437, "PBEsol": 1.39, "LDA": 1.593, "one-shot HSE06": 1.334, "HSE06": 1.335, "PBEsol in Quantum ESPRESSO": 1.395, "spread_as_percent_of_the_main_value": 19}, "the_compound's_usual_phase": "hexagonal (P-3m1)", "the_film's_energy_over_that_phase's_crystal_meV_per_cation": {"r²SCAN+rVV10": 492.1, "r²SCAN": 428.3, "PBEsol": 414.1, "LDA": 474.8, "one-shot HSE06": 397.5, "HSE06": 397.9}}, "r²SCAN+rVV10_stress": {"about": "The film's stress beyond its crystal's, as the mean of its two faces. It's positive where a face would shrink, and x is along the cell's first axis.", "surface_stress_N_per_m": {"xx": 3.48, "yy": -0.81, "xy": 0.36}}, "levels_eV": {"the_top's_vacuum_over_the_bottom's": {"r²SCAN+rVV10": -0.03, "r²SCAN": -0.03, "PBEsol": -0.03, "LDA": -0.03, "HSE06": -0.03}, "about_the_edges": "Against the vacuum beside each face. The film's own edges are its last filled and first empty levels, wherever in the film they lie. The crystal's edges are those of the bulk, placed by the mean potential at the middle layers' cations, so they leave out surface states and confinement.", "the_film's_own_edges": {"r²SCAN+rVV10": {"top": {"ionisation_energy": 4.93, "electron_affinity": 1.64}, "bottom": {"ionisation_energy": 4.96, "electron_affinity": 1.67}, "gap": 3.29}, "one-shot HSE06": {"top": {"ionisation_energy": 5.64, "electron_affinity": 1.38}, "bottom": {"ionisation_energy": 5.67, "electron_affinity": 1.41}, "gap": 4.26}, "HSE06": {"top": {"ionisation_energy": 5.55, "electron_affinity": 1.44}, "bottom": {"ionisation_energy": 5.58, "electron_affinity": 1.47}, "gap": 4.11}}, "the_crystal's_edges": {"r²SCAN+rVV10": {"top": {"ionisation_energy": 5.65, "electron_affinity": 1.41}, "bottom": {"ionisation_energy": 5.68, "electron_affinity": 1.44}, "gap": 4.23}, "one-shot HSE06": {"top": {"ionisation_energy": 6.36, "electron_affinity": 0.92}, "bottom": {"ionisation_energy": 6.39, "electron_affinity": 0.95}, "gap": 5.44}, "HSE06": {"top": {"ionisation_energy": 6.31, "electron_affinity": 0.94}, "bottom": {"ionisation_energy": 6.34, "electron_affinity": 0.97}, "gap": 5.37}}}, "r²SCAN+rVV10_structure": {"about": "Coordinations are Hoppe's effective ones, with their weighted bond lengths. An anion's charge is Bader's, with its hydrogens'. A face's anions are those down to 1.2 Å under its outer layer of cations. As cut, each layer has cations at more than one height, and the spacings are between the layers' mean heights, not between single planes.", "space_group_within_0.05_A": "P-1", "its_cut_leaves_two_like_faces": true, "the_crystal": {"coordination": 6.0, "bond_A": 2.45, "bader_charge_e": 2.08, "anions": ["2 O on 4 cations at 2.38 Å, -1.36 e", "1 O on 6 cations at 2.71 Å, -1.43 e"]}, "layers_of_cations_from_the_top": {"coordination": [4.6, 6.0, 5.7, 6.0, 4.6], "bond_A": [2.383, 2.447, 2.44, 2.448, 2.382], "bader_charge_e": [2.05, 2.08, 2.08, 2.08, 2.05]}, "spacings_between_them_A": [3.346, 3.432, 3.432, 3.348], "their_changes_from_the_crystal's_percent": [-1.6, 0.9, 0.9, -1.6], "each_face's_anions_and_any_foreign_ones_inside": {"top": ["1 O on 2 cations at 2.22 Å, -1.35 e", "2 O on 4 cations at 2.47 Å, -1.39 e"], "bottom": ["1 O on 2 cations at 2.22 Å, -1.35 e", "2 O on 4 cations at 2.47 Å, -1.39 e"]}, "cell_A": [[3.927, 0.0, 0.0], [0.0, 6.079, 0.0], [0.0, 0.0, 30.9]], "fractional_positions": {"O": "0.4318 0.3872 0.7735; 0.5230 0.9878 0.7103; 0.9851 0.3732 0.6875; 0.4983 0.6432 0.6450; 0.9982 0.9943 0.6136; 0.4982 0.3487 0.5733; 0.9991 0.6473 0.5368; 0.4991 0.0004 0.5002; 0.9992 0.3533 0.4636; 0.5000 0.6520 0.4271; 0.0001 0.0063 0.3868; 0.4999 0.3576 0.3555; 0.0133 0.6273 0.3128; 0.4750 0.0130 0.2901; 0.5675 0.6146 0.2265", "La": "0.9185 0.2367 0.7575; 0.0023 0.7658 0.6816; 0.4885 0.2534 0.6490; 0.4996 0.7548 0.5735; 0.9979 0.2455 0.5369; 0.0003 0.7552 0.4635; 0.4986 0.2459 0.4269; 0.5097 0.7473 0.3514; 0.9960 0.2350 0.3188; 0.0808 0.7640 0.2427"}}, "run_times": ["a search of the faces with the learned potential PET-MAD, 2 runs (25 atoms): 84 to 135 s each on 16 vCPUs (Intel Xeon).", "a film's PBEsol single point in Quantum ESPRESSO (25 atoms): 253 s on 16 vCPUs (Intel Xeon).", "a crystal's PBEsol single point in Quantum ESPRESSO (5 atoms): 17 s on 8 vCPUs (AMD EPYC)."]}